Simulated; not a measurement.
{"formula": "Ga2PoSe2", "space_group": "I4_1md", "property": "electric field gradients and quadrupole couplings", "method": {"name": "r²SCAN+rVV10", "program": "dft", "known_error": "In our tests on 74 crystals, 83 quadrupole couplings of various elements lay typically 10% from the measured ones, and within 25% four times in five, though small ones can be far off."}, "notes": ["The gradients are for atoms at rest. Vzz is the tensor's principal value of largest size. A coupling is the size of eQVzz/h, for the isotope's tabulated quadrupole moment Q (Stone, IAEA, INDC(NDS)-0833, 2021).", "Spin–orbit coupling is left out, which can move the gradients at and beside Po. In our tests it moved some heavy elements' by next to nothing, and Bi's in Bi₂Se₃ by over half.", "We haven't compared a gradient at Po with measurement, so the known error doesn't cover it.", "The remaining notes are on the crystal's structure and ground state.", "Nearly all the compounds of Po from which the hull is built are copies of like elements' compounds, so a missing competing phase is likelier than usual.", "Without spin–orbit coupling, the gap in r²SCAN+rVV10 of a compound of Pb, Bi or Po can be far wider than the real one, as it is in PbTe and Bi₂Te₃.", "With spin–orbit coupling a gap in r²SCAN+rVV10 is usually too narrow, so it needn't be nearer the real one than the gap without."], "values": {"sites": {"Ga": {"Vzz_1e21_V_per_m2": -4.51, "asymmetry": 0.36, "Vzz_axis": "towards a neighbouring Po", "isotope": "69Ga", "quadrupole_coupling_size_MHz": 18.6, "highest_NQR_line_MHz": 9.52}, "Po": {"Vzz_1e21_V_per_m2": -127, "asymmetry": 0.24}, "Se": {"Vzz_1e21_V_per_m2": -9.43, "asymmetry": 0.05}}}, "structure": {"cell": {"a": 7.372, "c": 10.564}, "sites": [["Ga", "8b", 0, 0.2228, 0], ["Po", "4a", 0, 0, 0.5886], ["Se", "8b", 0, 0.2519, 0.228]], "relaxed_in": "r²SCAN+rVV10", "starting_structure": "a guess, made by putting other elements into another crystal's structure, with its cell estimated from like compounds, by learned potentials and a fit to DFT's volumes"}, "ground_state": {"method": "r²SCAN+rVV10", "program": "dft", "energy_above_hull_meV_per_atom": 0, "magnetic_order": "none"}, "notes_on_the_results": {"notes": ["By Löwdin's projections, Ga's p orbital along the axis of Vzz holds 0.66 electrons, and the two across it 0.55 each on average. These counts move charge from anions to cations, so they compare only between sites with like neighbours, and to about 0.03 electron. In our tests an imbalance of under 0.2 electron followed the gradient poorly."]}, "run_times": {"this_property": ["r²SCAN+rVV10 single point with electric field gradients (10 atoms, 5×5×5 k-mesh): 30 s on 4 vCPUs (Intel Xeon).", "r²SCAN+rVV10 single point (10 atoms, 5×5×5 k-mesh): 42 s on 4 vCPUs (Intel Xeon).", "Together these used 4.8 vCPU-minutes."]}}